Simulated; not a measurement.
{"formula": "AgBr", "space_group": "Fm-3m", "property": "an insulator's gap by GW with its levels iterated, and r²SCAN's screening held", "method": {"name": "evGW₀, starting from the crystal as relaxed in r²SCAN", "program": "VASP 6.6.1; our DFT code", "as_run": ["evGW₀, by VASP on top of our DFT code's G₀W₀, on the structure that r²SCAN relaxed in our DFT code, without spin–orbit coupling or phonons. The levels in G are iterated, while the orbitals and the screening stay r²SCAN's."], "by_quantity": ["band gap, least direct gap: evGW₀"], "in_general": "The quasiparticle levels are put back into the Green's function until they reproduce themselves, while the orbitals and the screening stay r²SCAN's. That suits s and p semiconductors, and fails where r²SCAN's bands are poor. Spin–orbit coupling and phonons are left out. On nine simple solids it missed measured gaps, with phonons' effect removed, by 0.1 eV on average and 0.4 at worst. Those tests extrapolated the basis, where this calculation takes our DFT code's correction for it, and their errors needn't hold where compact d or f levels form a band edge. Our DFT code calculates the first step and VASP the further cycles. Our own scripts extrapolate the first step in k-points, apply our DFT code's correction for the incomplete basis, add the cycles' change, and interpolate onto denser bands."}, "notes": ["evGW₀, by VASP on top of our DFT code's G₀W₀, on the structure that r²SCAN relaxed in our DFT code, without spin–orbit coupling or phonons. The levels in G are iterated, while the orbitals and the screening stay r²SCAN's."], "caution": "Some of these results are doubtful; see the notes after them.", "values": {"band_gap_by_evGW₀_in_eV": 2.84, "least_direct_gap_by_evGW₀_in_eV": 4.32}, "structure": {"cell": {"a": 5.785}, "sites": [["Ag", "4a", 0, 0, 0], ["Br", "4b", 0.5, 0.5, 0.5]], "relaxed_in": "r²SCAN", "starting_structure": "a measured one from the Crystallography Open Database"}, "notes_on_the_results": {"notes": ["Band gap by evGW₀: 2.84 eV, indirect, from L to Γ. The least direct gap is 4.32 eV, at Γ.", "Between the two edge states r²SCAN gives a gap of 1.29 eV, one step of GW from it gives 2.61 and evGW₀ gives 2.84.", "One step keeps only the share Z of the correction, 0.78 at the top and 0.82 at the bottom.", "Convergence: the first step is our DFT code's, extrapolated in its k-mesh, and with that program's own correction for its incomplete basis, which VASP's cycles lack. What the cycles add to it is VASP's, on 64 k-points with the screening cut off at 100 eV. The numerical error is about ±0.30 eV, its largest part from the first step. That error's share from the basis isn't measured for this crystal, but is taken as 40% of G₀W₀'s correction for it, and at least 0.25 eV, with more for the cycles.", "The compact d levels of Ag converge very slowly with the basis in GW, so where they form a band edge, the gap rests on our DFT code's correction for that basis, and may be off by a few tenths of an eV."], "on_the_method": {"caveats": ["The compact d levels of Ag converge very slowly with the basis in GW, so where they form a band edge, the gap rests on our DFT code's correction for that basis, and may be off by a few tenths of an eV.", "The numerical error is about ±0.30 eV, its largest part from the first step. That error's share from the basis isn't measured for this crystal, but is taken as 40% of G₀W₀'s correction for it, and at least 0.25 eV, with more for the cycles."], "uncertainty_of_the_calculation": {"band gap": "0.3 eV"}}}, "run_times": {"this_calculation": ["Our DFT code, G₀W₀@r²SCAN quasiparticle energies with their ground state, 2 runs (2 atoms, 123 bands, 100 eV screening cutoff): 12 s (128 k-points) and 2.1 min (8×8×8 k-mesh) on 4 vCPUs (Intel Xeon).", "Our DFT code, G₀W₀@r²SCAN quasiparticle energies without the basis correction, with their ground state (2 atoms, 8×8×8 k-mesh, 123 bands, 100 eV screening cutoff): 2.9 min on 4 vCPUs (Intel Xeon).", "Our DFT code, G₀W₀@r²SCAN quasiparticle energies with the basis correction, with their ground state (2 atoms, 8×8×8 k-mesh, 86 bands, 100 eV screening cutoff): 2.9 min on 4 vCPUs (Intel Xeon).", "Our DFT code, r²SCAN single point with band energies (2 atoms, 6×6×6 k-mesh, bands at 10 k-points): 1 s on 4 vCPUs (Intel Xeon)."]}}